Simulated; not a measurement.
{"formula": "WNi4Rh", "space_group": "C2/m", "property": "Bader charges", "method": {"name": "r²SCAN, with Bader's analysis of the density", "program": "our DFT code", "known_error": "In our tests on over 100 crystals, our DFT code's and VASP's mean charges of an element differed by 0.01 e in the median, and by about 0.3 e at most, in perchlorates, where our DFT code's match a calculation with all the electrons."}, "notes": ["Sites are numbered by element in the order of the structure's list, and are given only where an element's atoms differ by 0.05 e or more.", "A Bader charge is not an oxidation state: in a salt it's usually smaller, and in an alloy it also counts how the atoms share the space.", "Our own script averages the atoms' charges, and gives any maximum of the density on a bond between two like atoms of a non-metal or metalloid to those atoms.", "Electrons between the atoms, as in an electride, count as an atom's unless the density has a maximum there.", "The values leave out spin–orbit coupling."], "caution": "The crystal's structure or ground state is in some doubt; see the notes after the results.", "structure": {"cell": {"a": 4.456, "b": 7.618, "c": 4.441, "beta": 109.35}, "sites": [["W", "2a", 0, 0, 0], ["Ni", "4g", 0, 0.3317, 0], ["Ni", "4h", 0, 0.1672, 0.5], ["Rh", "2d", 0, 0.5, 0.5]], "relaxed_in": "r²SCAN", "starting_structure": "a calculated one from the Alexandria database"}, "values": {"mean_charges_e": {"W": 0.84, "Ni": -0.1, "Rh": -0.43}, "charges_of_unlike_sites_e": {"Ni1": -0.17, "Ni2": -0.04}, "mean_basin_volumes_Å3": {"W": 13.6, "Ni": 10.8, "Rh": 14.4}}, "ground_state": {"method": "r²SCAN", "program": "our DFT code", "energy_above_hull_meV_per_atom": 88, "magnetic_order": "ferromagnetic"}, "notes_on_the_results": {"notes": ["The remaining notes are on the crystal's structure and ground state.", "DFT often gives a metal weak moments that the real one lacks, so this one's may not be real."]}, "run_times": {"this_property": ["Our DFT code, r²SCAN single point with Bader charges (6 atoms, 1,452 k-points, spin-polarised): 77 s on 16 vCPUs (Intel Xeon)."]}}